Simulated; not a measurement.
{"formula": "C14H18N4Se2", "space_group": "P-1", "property": "Bader charges", "method": {"name": "r²SCAN+rVV10, with Bader's analysis of the density", "program": "our DFT code", "known_error": "In our tests on over 100 crystals, our DFT code's and VASP's mean charges of an element differed by 0.01 e in the median, and by about 0.3 e at most, in perchlorates, where our DFT code's match a calculation with all the electrons."}, "notes": ["Sites are numbered by element in the order of the structure's list, and are given only where an element's atoms differ by 0.05 e or more.", "A Bader charge is not an oxidation state: in a salt it's usually smaller, and in an alloy it also counts how the atoms share the space.", "Our own script averages the atoms' charges, and gives any maximum of the density on a bond between two like atoms of a non-metal or metalloid to those atoms.", "The remaining notes are on the crystal's structure and ground state.", "In a crystal of molecules, the gap in r²SCAN+rVV10 was typically 35 to 45% narrower than by G₀W₀ in our tests."], "caution": "The crystal's structure or ground state is in some doubt; see the notes after the results.", "values": {"mean_charges_e": {"C": 0.29, "H": 0.05, "N": -1.29, "Se": 0.11}, "charges_of_unlike_sites_e": {"C1": -0.03, "C2": -0.01, "C3": 0.49, "C4": -0.02, "C5": 0.54, "C6": -0.04, "C7": 0.4, "C8": 0.51, "C9": 0.52, "C10": 0.38, "C11": 0.34, "C12": 0.34, "C13": 0.33, "C14": 0.34, "H1": 0.07, "H2": 0.08, "H3": 0.07, "H4": 0.06, "H5": 0.06, "H6": 0.05, "H7": 0.03, "H8": 0.01, "H9": 0.02, "H10": 0.05, "H11": 0.03, "H12": 0.01, "H13": 0.03, "H14": 0.04, "H15": 0.07, "H16": 0.05, "H17": 0.05, "H18": 0.09, "Se1": 0.08, "Se2": 0.14}, "mean_basin_volumes_Å3": {"C": 9.5, "H": 6.3, "N": 13.4, "Se": 29.8}}, "structure": {"cell": {"a": 8.406, "b": 8.504, "c": 10.561, "alpha": 88.05, "beta": 72.48, "gamma": 86.99}, "sites": [["C", "2i", -0.0583, 0.2201, 0.0228], ["C", "2i", -0.0119, 0.4086, 0.8421], ["C", "2i", 0.1252, 0.6823, 0.061], ["C", "2i", 0.0847, 0.2121, 0.3902], ["C", "2i", 0.0534, 0.0219, 0.7028], ["C", "2i", 0.1107, 0.9558, 0.2969], ["C", "2i", 0.0774, 0.7806, 0.6159], ["C", "2i", 0.1861, 0.0748, 0.3459], ["C", "2i", 0.1102, 0.2209, 1.0082], ["C", "2i", 0.1547, 0.394, 0.8354], ["C", "2i", 0.3548, 0.5736, 0.1364], ["C", "2i", 0.399, 0.7903, 0.9637], ["C", "2i", 0.4056, 0.1756, 0.4211], ["C", "2i", 0.4531, 0.9258, 0.2943], ["H", "2i", 0.0518, 0.5134, 0.2266], ["H", "2i", 0.1368, 0.8515, 0.8992], ["H", "2i", 0.1311, 0.3106, 0.4283], ["H", "2i", 0.1111, 0.1146, 0.7396], ["H", "2i", 0.1777, 0.8463, 0.2613], ["H", "2i", 0.1611, 0.1485, 0.0749], ["H", "2i", 0.3238, 0.4518, 0.128], ["H", "2i", 0.3039, 0.6062, 0.2412], ["H", "2i", 0.351, 0.9114, 0.9884], ["H", "2i", 0.4101, 0.7724, 0.8592], ["H", "2i", 0.3315, 0.1765, 0.526], ["H", "2i", 0.3984, 0.2949, 0.3802], ["H", "2i", 0.4471, 0.9011, 0.1951], ["H", "2i", 0.4196, 0.82, 0.357], ["H", "2i", 0.4898, 0.5809, 0.108], ["H", "2i", 0.5224, 0.7757, 0.9773], ["H", "2i", 0.4185, 0.0488, 0.7142], ["H", "2i", 0.4641, 0.8539, 0.5871], ["N", "2i", 0.1511, 0.8928, 0.6589], ["N", "2i", 0.2908, 0.6772, 0.0496], ["N", "2i", 0.2201, 0.305, 0.915], ["N", "2i", 0.3462, 0.0623, 0.3482], ["Se", "2i", 0.2072, 0.5903, 0.5446], ["Se", "2i", 0.3266, 0.5077, 0.7073]], "relaxed_in": "r²SCAN+rVV10", "starting_structure": "a measured one from the Crystallography Open Database"}, "ground_state": {"method": "r²SCAN+rVV10", "program": "our DFT code", "energy_above_hull_meV_per_atom": 187, "magnetic_order": "none"}, "notes_on_the_results": {"notes": ["The remaining notes are on the crystal's structure and ground state.", "The crystal's relaxation moved far from the starting structure.", "Its volume ends 6% smaller than in the measured structure from which it began. The calculation leaves out thermal and zero-point expansion."]}, "run_times": {"this_property": ["Our DFT code, r²SCAN+rVV10 single point with Bader charges (76 atoms, 72 k-points): 45 s on 16 vCPUs (Intel Xeon)."]}}